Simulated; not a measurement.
{"material": "Two layers of HfS₂, antiparallel, under a vertical pressure of 8 GPa", "series": ["Two layers of HfS₂, antiparallel: the vertical pressure changes"], "method": "Plane-wave PAW DFT in VASP, with static nuclei and a dipole correction, for a free-standing stack. It's relaxed in r²SCAN+rVV10 at 380 eV and 12×12 k-points, and again in each of rev-vdW-DF2, optB86b-vdW and LDA, on that method's own lattice. The lattice is the lone layer's. HSE06-D3(BJ) gives single points on the r²SCAN+rVV10 structures, at 350 eV and 9×9 k-points. Levels are generalised Kohn–Sham ones, on the mesh and the lines of symmetry, or for HSE06 on its mesh and at the main method's edges and valleys. Spin–orbit coupling is left out unless it's named, and starts with spin were tried in r²SCAN+rVV10. Each layer's type of structure is assumed, and it may never have been made in that form. The whole upper layer is shifted along the cell's long diagonal, and at each shift only its mean place in the plane is held. Each stacking keeps its symmetry, which in the hollows is threefold. Barriers and stresses are read from a Fourier series through those energies and slopes. The pressure is a constant force on the outermost atoms, whose work the energies include. Real bilayers switch by moving their walls, so the barrier gives no coercive field. The FFT grids are set by hand, so that compared runs share them, and VASP warns wherever one is under its accurate size.", "definitions": "In the eclipsed stacking the facing anions lie over each other, and the hollow ones are a third and two thirds of the cell's long diagonal from it. A stacking's letters are its planes' sites from the bottom, with capitals for the anions and a space between layers. Two layers are parallel if the sites run the same way from the first plane of each to its second. The binding energy is against the layers alone on the same lattice, per area of one interface, and a spacing is between the facing planes of atoms. The potential's step is the electrostatic potential in the vacuum above less that below, and so is positive where the dipole points up. An electron's vacuum level is that much higher below than above. The polarisation is the dipole per area, which is ε₀ times the step. The moved electrons are those that cross the middle of a gap as the layers are put together.", "known_errors": ["Against measurements, r²SCAN+rVV10's mean absolute error, as a share of their mean, is 16% for the steps of BN's and four dichalcogenides' parallel stacks of 2 to 6 layers (chiefly Wang et al., arXiv:2108.07659, and Cao et al., arXiv:2407.20303; 14 values, mostly too low; 18% in changes between like cases, with 13 of 16 the right way; mark met); 2.8% for a BN bilayer's steps up to 1.7 GPa (arXiv:2609.30491; 5 values, mostly too high; 13% in changes between like cases, with 10 of 10 the right way; mark met); 6% for the splittings at K between the layers of WSe₂ (2 values; 36% in changes between like cases, with 1 of 1 the right way; mark met); 7% for bilayers' shear modes (10 values, mostly too low; 29% in changes between like cases, with 4 of 4 the right way; mark met); 6% for their breathing modes (7 values, mostly too low; 48% in changes between like cases, with 5 of 5 the right way; mark met); 51% for a shear wall's width in WS₂ (Weston et al., arXiv:1911.12664, who don't define it; 1 value, too high; mark missed); 0.3% for hexagonal layers' lattice constants, against their bulk crystals' (11 values, mostly too high; 2.2% in changes between like cases, with 53 of 53 the right way; mark met); 1.6% for the distances between layers' middles, against their bulk crystals' (13 values, mostly too high; 3.4% in changes between like cases, with 67 of 67 the right way; mark met). The marks are our own, and were set beforehand.", "Barriers and binding energies weren't checked against measurements. In an early sample of these bilayers, the bridge's energy differs from the RPA's by 6% (40 cases, and 30% at worst) in r²SCAN+rVV10, and by 77% (40 cases, mostly above, and 124% at worst) in HSE06-D3(BJ). Neither the RPA nor HSE06-D3(BJ) has its own spacings, on which that energy depends steeply.", "The LDA has no long-range dispersion. Its binding energies in an early sample of bilayers differ from r²SCAN+rVV10's by 34% (144 cases, mostly below, and 50% at worst).", "In an early sample, Quantum ESPRESSO differs from VASP by 7% (47 cases, mostly below, and at worst −9.9 against +1.9 mV) in the step, and 11% (56 cases, mostly below, and 18% at worst) in the bridge's energy. Each such percentage is the sum of the differences' sizes over the sum of the values'. A later case can differ by more than the sample's worst.", "A Janus layer's own step differs between the codes through Quantum ESPRESSO's potentials, which were made for PBE. In one MoSSe layer its step is 11% under VASP's with PseudoDojo's and 5% over with SG15's, while harder potentials move VASP's by under 2%.", "Band edges and gaps weren't checked against measurements. These methods' gaps, HSE06's included, are usually under a free layer's quasiparticle gap."], "layers_from_the_bottom": [{"layer": "HfS₂", "structure": "octahedral (T)", "r²SCAN+rVV10": {"own_lattice_constant_A": 3.627, "strain_percent": 0.0, "size_of_its_own_step_V": 0.0}}], "symmetry": "The two hollow stackings are each other's mirror images, with the same energy and opposite dipoles. So only the first is listed, and the bridge and the eclipsed stacking have no vertical dipole.", "lattice_constant_A": {"r²SCAN+rVV10": 3.627, "rev-vdW-DF2": 3.617, "optB86b-vdW": 3.612, "LDA": 3.564}, "stackings": {"first hollow": {"sites": "AbC AcB", "spacing_A": {"r²SCAN+rVV10": 2.544, "rev-vdW-DF2": 2.489, "optB86b-vdW": 2.491, "LDA": 2.416}, "potential's_step_mV": {"r²SCAN+rVV10": -1.9, "rev-vdW-DF2": 7.8, "optB86b-vdW": 10.2, "LDA": 25.5, "HSE06-D3(BJ)": -10.3}, "upward_force_left_on_the_upper_layer_eV_per_A_per_cell": {"HSE06-D3(BJ)": -0.189}, "electrons_moved_up_1e12_per_cm2": {"r²SCAN+rVV10": [0.08]}, "rise_of_the_mean_potential_at_the_atoms_between_the_layers_mV": {"r²SCAN+rVV10": -12.2, "rev-vdW-DF2": -4.3, "rev-vdW-DF2 with spin–orbit coupling": -3.8, "optB86b-vdW": -2.0, "LDA": 6.4, "HSE06": -19.3}, "shear_mode_of_rigid_layers_per_cm": {"r²SCAN+rVV10": 28.3, "rev-vdW-DF2": 28.4, "optB86b-vdW": 28.4, "LDA": 28.1}, "breathing_mode_of_rigid_layers_per_cm": {"r²SCAN+rVV10": 65.0, "rev-vdW-DF2": 65.4, "optB86b-vdW": 65.2, "LDA": 67.9}, "gap_eV": {"r²SCAN+rVV10": 1.461, "rev-vdW-DF2": 1.079, "rev-vdW-DF2 with spin–orbit coupling": 1.037, "optB86b-vdW": 1.089, "LDA": 0.87, "HSE06": 1.935}, "valence_and_conduction_edges_against_the_vacuum_above_eV": {"r²SCAN+rVV10": [-6.578, -5.116], "rev-vdW-DF2": [-6.429, -5.35], "rev-vdW-DF2 with spin–orbit coupling": [-6.391, -5.354], "optB86b-vdW": [-6.399, -5.31], "LDA": [-6.332, -5.462], "HSE06": [-6.884, -4.95]}, "their_places": {"r²SCAN+rVV10": ["0.21 of the way from Γ to K, with 49% and 51% on the layers from the bottom", "M, with 55% and 45% on the layers from the bottom"], "rev-vdW-DF2 with spin–orbit coupling": ["Γ, with 48% and 52% on the layers from the bottom", "M, with 55% and 45% on the layers from the bottom"], "HSE06": ["0.21 of the way from Γ to K, with 49% and 51% on the layers from the bottom", "M, with 59% and 41% on the layers from the bottom"]}}, "bridge": {"sites": "midway between the hollows", "energy_over_the_first_hollow_meV_per_cell": {"r²SCAN+rVV10": 54.38, "LDA": 50.96, "HSE06-D3(BJ)": 63.11}, "spacing_A": {"r²SCAN+rVV10": 2.617, "LDA": 2.488}, "upward_force_left_on_the_upper_layer_eV_per_A_per_cell": {"HSE06-D3(BJ)": -0.175}}, "eclipsed": {"sites": "AbC CbA", "energy_over_the_first_hollow_meV_per_cell": {"r²SCAN+rVV10": 311.48, "rev-vdW-DF2": 302.92, "optB86b-vdW": 302.22, "LDA": 276.58, "HSE06-D3(BJ)": 349.32}, "spacing_A": {"r²SCAN+rVV10": 2.977, "rev-vdW-DF2": 2.921, "optB86b-vdW": 2.922, "LDA": 2.83}, "upward_force_left_on_the_upper_layer_eV_per_A_per_cell": {"HSE06-D3(BJ)": -0.148}}}, "sliding_between_the_hollows": {"change_in_the_step_from_the_first_to_the_second_mV": {"r²SCAN+rVV10": 3.7, "rev-vdW-DF2": -15.6, "optB86b-vdW": -20.5, "LDA": -51.0, "HSE06-D3(BJ)": 20.6}, "half_the_change_in_polarisation_pC_per_m": {"r²SCAN+rVV10": 0.016, "rev-vdW-DF2": 0.069, "optB86b-vdW": 0.091, "LDA": 0.226, "HSE06-D3(BJ)": 0.091}, "methods_agree_on_that_change's_sign": "no", "barrier_from_the_lower_hollow_meV_per_cell": {"r²SCAN+rVV10": 54.38, "LDA": 50.96}, "barrier_from_the_lower_hollow_meV_per_A2": {"r²SCAN+rVV10": 4.773, "LDA": 4.631}, "largest_shear_stress_out_of_the_lower_hollow_MPa": {"r²SCAN+rVV10": 1139.0, "rev-vdW-DF2": 1150.0, "optB86b-vdW": 1148.0, "LDA": 1127.0}}, "lone_wall_between_opposite_domains": {"model": "These are worked out from each method's sliding curve and the layer's stiffness, by the continuum Frenkel–Kontorova model of two flat sheets that share the strain, and not from a cell with a wall in it. A shear wall runs along the slip, and a tensile one across it. The width is the slip over its steepest gradient.", "layer's_C11_and_C12_N_per_m": {"r²SCAN+rVV10": [90.8, 16.0], "rev-vdW-DF2": [83.9, 14.4], "optB86b-vdW": [84.6, 14.8], "LDA": [86.6, 15.0]}, "shear_wall's_energy_eV_per_nm": {"r²SCAN+rVV10": 1.459, "rev-vdW-DF2": 1.408, "optB86b-vdW": 1.407, "LDA": 1.385}, "shear_wall's_width_nm": {"r²SCAN+rVV10": 2.31, "rev-vdW-DF2": 2.22, "optB86b-vdW": 2.22, "LDA": 2.26}, "tensile_wall's_energy_eV_per_nm": {"r²SCAN+rVV10": 2.274, "rev-vdW-DF2": 2.188, "optB86b-vdW": 2.19, "LDA": 2.153}, "tensile_wall's_width_nm": {"r²SCAN+rVV10": 3.61, "rev-vdW-DF2": 3.45, "optB86b-vdW": 3.46, "LDA": 3.52}}, "r²SCAN+rVV10_along_the_long_diagonal": {"shift_from_the_eclipsed_stacking_A": [0.0, 1.047, 2.094, 2.618, 3.141], "energy_meV_per_cell": [311.48, 174.16, 0.0, 30.02, 54.38], "spacing_A": [2.977, 2.778, 2.544, 2.583, 2.617], "potential's_step_mV": [0.0, 14.8, -1.9, 6.6, 0.0]}, "r²SCAN+rVV10_structure_in_the_first_hollow": {"cell_A": [[3.1411, -1.8135, 0.0], [3.1411, 1.8135, 0.0], [0.0, 0.0, 23.0]], "fractional_positions": {"S": "0.0000 0.0000 0.3231; 0.6667 0.6667 0.4447; 0.0000 0.0000 0.5553; 0.3333 0.3333 0.6769", "Hf": "0.3333 0.3333 0.3836; 0.6667 0.6667 0.6164"}}, "run_times": ["r²SCAN+rVV10 relaxation in VASP, 5 runs (3 to 6 atoms): 53 to 633 s each on 8 vCPUs (AMD EPYC, Intel Xeon).", "r²SCAN+rVV10 relaxation in VASP, 6 runs (3 to 6 atoms): 103 to 743 s each on 16 vCPUs (AMD EPYC, Intel Xeon).", "r²SCAN+rVV10 single point and bands in VASP (6 atoms): 191 s on 16 vCPUs (Intel Xeon).", "r²SCAN+rVV10 single points in VASP (6 atoms): 461 s on 8 vCPUs (AMD EPYC).", "rev-vdW-DF2 relaxation in VASP, 9 runs (3 to 6 atoms): 33 to 648 s each on 8 vCPUs (AMD EPYC, Intel Xeon).", "rev-vdW-DF2 single point and bands in VASP (6 atoms): 158 s on 8 vCPUs (AMD EPYC).", "rev-vdW-DF2 single point and bands with spin–orbit coupling in VASP (6 atoms): 313 s on 16 vCPUs (Intel Xeon).", "rev-vdW-DF2 single points in VASP (6 atoms): 209 s on 8 vCPUs (AMD EPYC).", "optB86b-vdW relaxation in VASP, 9 runs (3 to 6 atoms): 38 to 1,022 s each on 8 vCPUs (AMD EPYC, Intel Xeon).", "optB86b-vdW single point and bands in VASP (6 atoms): 100 s on 8 vCPUs (AMD EPYC).", "optB86b-vdW single points in VASP (6 atoms): 260 s on 8 vCPUs (Intel Xeon).", "LDA relaxation in VASP, 9 runs (3 to 6 atoms): 21 to 700 s each on 8 vCPUs (AMD EPYC, Intel Xeon).", "LDA single point and bands in VASP (6 atoms): 83 s on 8 vCPUs (AMD EPYC).", "LDA single points in VASP (6 atoms): 146 s on 8 vCPUs (Intel Xeon).", "HSE06-D3(BJ) single point in VASP, 3 runs (6 atoms): 619 to 1,082 s each on 32 vCPUs (AMD EPYC, Intel Xeon).", "r²SCAN+rVV10 single points with spin in VASP (6 atoms): 434 s on 8 vCPUs (AMD EPYC).", "r²SCAN+rVV10 single points of the layers, together and alone, in VASP (6 atoms): 183 s on 8 vCPUs (AMD EPYC)."]}